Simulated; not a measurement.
{"formula": "P3N5", "space_group": "C2/c", "property": "vacancy", "of": {"defect": "P vacancy", "site": ["P", "8f", 0.134, 0.204, 0.0551], "charge": 0}, "method": {"name": "r²SCAN supercell, relaxed in a fixed cell", "program": "dft", "known_error": "In 25 pure metals the vacancy's energy was 0.3 eV from the measured one on average and up to 1.1 eV off, and five vacancies other than O's in compounds with a gap were 0.2 to 1.1 eV too low; no alloy or metallic compound was checked, and of magnetic compounds only two oxides, whose O vacancies were 0.3 and 0.9 eV too high."}, "notes": ["It is in a supercell of 96 atoms that repeats every 11.0 Å.", "In the compound the chemical potential of P is at most its element's, and wherever it is lower, the vacancy costs less by as much.", "Only the neutral defect was calculated, though in a crystal with a gap a charged one may cost less.", "An element's sites are numbered in the order in which the structure lists them.", "The remaining notes are on the crystal's structure and ground state.", "A measured crystal that otherwise matches it is reported with a distortion to a lower symmetry, which the calculated one lacks.", "The gap in r²SCAN is typically 20 to 30% too narrow, by our tests."], "values": {"formation_energy_with_its_atom_put_in_its_element_eV": 7.11, "the_same_with_no_atom_moved_eV": 12.82, "element_as": "black P (space group Cmce; measured enthalpies usually start from red P or else from white P, which lies higher)", "change_of_net_moment_muB": 1.0}, "structure": {"cell": {"a": 8.132, "b": 5.863, "c": 9.182, "beta": 115.73}, "sites": [["P", "4e", 0, 0.4825, 0.25], ["P", "8f", 0.134, 0.204, 0.0551], ["N", "4a", 0, 0, 0], ["N", "8f", 0.1315, 0.3612, 0.1914], ["N", "8f", 0.1448, 0.3554, 0.9001]], "relaxed_in": "r²SCAN", "starting_structure": "a calculated one from the Materials Project"}, "ground_state": {"method": "r²SCAN", "program": "dft", "energy_above_hull_meV_per_atom": 0, "magnetic_order": "none"}, "notes_on_the_results": {"notes": ["Of the sites that DFT relaxed, the cheapest is P2.", "Relaxing moves the nearest atoms: 4 N by between 0.16 Å inwards and 0.29 Å outwards. That counts only the distance from the site, and the whole move is up to 2.58 Å. The distances that shorten by 0.4 Å or more, to under 3.6 Å, are 2 N–N from 2.70 to 1.29 Å, 1 N–P from 3.64 to 2.40 Å, 1 N–P from 3.80 to 2.46 Å, 1 N–P from 4.77 to 2.68 Å, 1 N–P from 3.67 to 2.81 Å, 2 N–N from 4.13 to 2.56 Å and 7 more, which may include new bonds.", "The crystal's gap in r²SCAN is 4.15 eV, and the vacancy leaves 1.0 empty states in it, about 1.0 eV above the valence band, and 2.0 empty states in it, about 2.8 eV above the valence band.", "A learned potential (PET-OMat) gave DFT its first guess. It also pushed the atoms around this vacancy to look for other minima, and the lowest that it reached in that way led DFT to the form that counts. Such a search can miss a still lower one. Ten further starting structures for DFT, on one of the sites, had a new bond or two between the vacancy's anions, or one anion moved into the empty site. Those gave no clearly lower form. Also relaxed: P2 from its first guess, 0.41 eV higher (its largest move is N's 1.84 Å and its shortest new contact is N–N at 1.23 Å); P2 from the undistorted crystal, 0.50 eV higher (its largest move is N's 1.59 Å and its shortest new contact is N–N at 1.14 Å); P2 from a starting structure with bonded anions, 0.57 eV higher (its largest move is N's 1.57 Å and its shortest new contact is N–N at 1.13 Å); P2 from a starting structure with bonded anions, 0.79 eV higher; P2 from a starting structure with an anion in the empty site, 1.26 eV higher; P2 from a starting structure with an anion in the empty site, 1.71 eV higher; P2 from a starting structure with bonded anions, 2.38 eV higher; P2 from a starting structure with bonded anions, 2.94 eV higher; P2 from a starting structure with bonded anions, 5.78 eV higher. A further site was relaxed only with that potential, which puts P1 higher, though it can misrank them."]}, "run_times": {"this_property": ["The learned potential PET-OMat, relaxations of a supercell with a vacancy (95 atoms, 2 defect positions): 3.7 min on 16 vCPUs (AMD EPYC).", "r²SCAN relaxation in a fixed cell, 27 runs (8 k-points): from 42 s (95 atoms, 10 steps) to 2.1 min (95 atoms, spin-polarised, 13 steps) on 16 vCPUs (AMD EPYC), summing to 36 min.", "r²SCAN single point, 29 runs: from 20 s (95 atoms, 8 k-points, spin-polarised) to 76 s (95 atoms, 18 k-points, spin-polarised) on 16 vCPUs (AMD EPYC), summing to 19 min.", "r²SCAN single point, 2 runs (16 atoms): 7 s (108 k-points) and 11 s (48 k-points) on 4 vCPUs (AMD EPYC).", "Together these used 15 vCPU-hours.", "Its runs, timed or not, include those on the perfect crystal, but not any shared ones behind its element's energy."]}}